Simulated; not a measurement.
{"formula": "PtAu2Zn", "space_group": "P4/mmm", "property": "band gap", "method": {"name": "HSE06, without phonons or spin–orbit coupling", "program": "dft", "known_error": "In our tests HSE06 closed several narrow gaps, of up to 0.3 eV, and an optical one of 0.75 eV. A zero can also be false where the real crystal has a lower symmetry."}, "structure": {"cell": {"a": 3.96, "c": 4.053}, "sites": [["Pt", "1a", 0, 0, 0], ["Au", "2e", 0, 0.5, 0.5], ["Zn", "1c", 0.5, 0.5, 0]], "relaxed_in": "r²SCAN", "starting_structure": "a calculated one from the Alexandria database"}, "values": {"band_gap_eV": 0.0, "band_gap_with_spin_orbit_eV": null}, "ground_state": {"method": "r²SCAN", "program": "dft", "energy_above_hull_meV_per_atom": 60, "band_gap_eV": 0.0, "band_gap_with_spin_orbit_eV": 0.0, "magnetic_order": "none"}, "notes_on_the_results": {"notes": ["HSE06 with spin–orbit coupling wasn't run, since so plain a metal would have no gap with it either."]}, "run_times": {"this_property": ["HSE06 single point with band energies (4 atoms, 250 k-points, bands at 6 k-points): 11 s on 16 vCPUs (AMD EPYC)."]}}